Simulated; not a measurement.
{"formula": "MgVRhIr", "space_group": "F-43m", "property": "magnetic ground state among collinear orders", "method": {"name": "r²SCAN", "program": "dft", "known_error": "On metals of V to Ni other than oxides and halides in our tests, it told rightly whether a magnet has a net moment or is an antiferromagnet in 82 of 96, made strong magnets' net moments 14% too large on average, and gave moments to 13 of 22 that have no magnetic order. Its competing phases and elements may have used any of our builds. Put on one zero, their energies agreed within 0.13 meV per atom in nine of ten, but about one magnetic run in fifty ended in another state."}, "notes": ["The moments are spins alone, and a site's is that within a sphere whose radius is about 0.4 of its atom's shortest bond.", "The values with spin–orbit coupling rest on a further run, with no atom moved and the spins started along c. All the others leave it out.", "The polarisation is averaged over about 0.1 eV.", "Moments that are too large can reverse the polarisation's sign, as they do in iron.", "In our tests r²SCAN made most magnetic metals' net moments too large, a few by over half. A weak moment can be several times too large, and even a large one may not be real."], "caution": "Some of these results are doubtful; see the notes after them.", "structure": {"cell": {"a": 6.077}, "sites": [["Mg", "4a", 0, 0, 0], ["V", "4b", 0.5, 0.5, 0.5], ["Rh", "4c", 0.25, 0.25, 0.25], ["Ir", "4d", 0.75, 0.75, 0.75]], "relaxed_in": "r²SCAN", "starting_structure": "a calculated one from the Alexandria database"}, "values": {"magnetic_order": "ferromagnetic", "kind_of_order_is_decided_in_this_method": true, "net_moment_μB_per_formula_unit": 1.0, "magnetisation_T": 0.21, "site_moments_μB": {"V": 0.79, "Rh": 0.24}, "spin_polarisation_at_fermi_level_percent": 98, "with_spin_orbit": {"sizes_of_spin_moments_μB": {"V": 0.82, "Rh": 0.21}, "net_spin_moment_μB_per_formula_unit": 1.0}, "without_it_on_the_same_k_points": {"sizes_of_spin_moments_μB": {"V": 0.79, "Rh": 0.24}, "net_spin_moment_μB_per_formula_unit": 1.0}, "list_of_orders": [{"order": "parallel spins", "energy_meV_per_magnetic_atom": 0}, {"order": "spins opposed in 2/3 of the V–V pairs at 4.30 Å and 1/3 at 6.08 Å (1.0 μB on V)", "energy_meV_per_magnetic_atom": 16.2}, {"order": "spins opposed in half of the V–V pairs at 4.30 Å and all at 6.08 Å (1.0 μB on V)", "energy_meV_per_magnetic_atom": 16.9}, {"order": "spins opposed in 1/4 of the V–V pairs at 4.30 Å and half at 6.08 Å (1.0 μB on V)", "energy_meV_per_magnetic_atom": 23}]}, "ground_state": {"method": "r²SCAN", "program": "dft", "energy_above_hull_meV_per_atom": 78}, "notes_on_the_results": {"notes": ["By their coarse meshes of k-points, the list's energies can be several meV off.", "This is the lowest state found from six collinear starts. The list's distances and energies, per V, are from rougher runs with fewer k-points, on the structure relaxed from parallel spins. With the two compared states relaxed and with the full k-points, the best other state of short period (spins opposed in half of the pairs at 4.30 Å and all at 6.08 Å) lies 18.2 meV per V higher. An order that turns over less often, as with two layers up and two down, or unevenly, as with one spin in four, lies closer to parallel spins, at +12.4 meV per V with the full k-points, but isn't counted as the best other state. The list leaves out further states, from +32 up.", "The minority spin has a gap of 0.06 eV, with the Fermi level within 0.05 eV of its lower edge."]}}